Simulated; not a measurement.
{"formula": "K3BiO3", "space_group": "I-43m", "property": "Raman spectrum", "method": {"name": "harmonic modes at Γ, from force constants, Born charges and Raman tensors by perturbation theory in r²SCAN, with Placzek's formula for a powder's areas at 532 nm and 300 K, off resonance", "program": "The DFT code, with our own scripts for the modes, their symmetries and their areas", "known_error": "In our tests on 40 insulators, half of 110 measured Raman lines were met within 1.4%, and nine in ten within 7%; the line of largest area was the one that is measured strongest in 8 of 10 crystals (whose spectra we took from memory), and no efficiency was set against a measured one."}, "notes": ["Strongest means of largest area. Widths aren't calculated, and a narrow line may stand taller.", "Only a few kinds of bond are examined in naming a mode's motion, so it may also stretch others.", "Polar modes are given at their transverse frequencies, with only the Raman area that is scattered within about 15 cm⁻¹ of those. Their longitudinal and oblique waves scatter at other frequencies, and are left out of the lines, the total and the shares.", "The vibrations are calculated without spin–orbit coupling, which can shift them with such heavy atoms.", "The remaining notes are on the crystal's structure and ground state.", "With spin–orbit coupling a gap in r²SCAN is usually too narrow, so it needn't be nearer the real one than the gap without."], "caution": "Some of these results are doubtful; see the notes after them.", "structure": {"cell": {"a": 10.69}, "sites": [["K", "24g", 0.1217, 0.1217, 0.3944], ["Bi", "8c", 0.3522, 0.3522, 0.3522], ["O", "24g", 0.1321, 0.1321, 0.6592]], "relaxed_in": "r²SCAN", "starting_structure": "a calculated one from the Materials Project"}, "values": {"lines_allowed_by_symmetry": 23, "strongest_line_cm-1": 586, "strongest_line_percent_of_area": 32, "strongest_line_efficiency_1e-9_per_cm_per_sr": 130, "total_efficiency_1e-9_per_cm_per_sr": 410, "lines": [{"frequency_cm-1": 50, "symmetry": "E", "area_percent_of_strongest": "<1", "kinetic_energy_and_motion": "Bi 83%; shifts BiO₃ groups"}, {"frequency_cm-1": 58, "symmetry": "T2", "area_percent_of_strongest": 20, "kinetic_energy_and_motion": "Bi 76%; shifts BiO₃ groups"}, {"frequency_cm-1": 63, "symmetry": "A1", "area_percent_of_strongest": 24, "kinetic_energy_and_motion": "Bi 80%; shifts BiO₃ groups"}, {"frequency_cm-1": 85, "symmetry": "T2", "area_percent_of_strongest": 5, "kinetic_energy_and_motion": "K 84%"}, {"frequency_cm-1": 99, "symmetry": "E", "area_percent_of_strongest": 2, "kinetic_energy_and_motion": "K 97%"}, {"frequency_cm-1": 108, "symmetry": "T2", "area_percent_of_strongest": 9, "kinetic_energy_and_motion": "K 79%"}, {"frequency_cm-1": 116, "symmetry": "A1", "area_percent_of_strongest": 8, "kinetic_energy_and_motion": "K 98%"}, {"frequency_cm-1": 116, "symmetry": "T2", "area_percent_of_strongest": "<1", "kinetic_energy_and_motion": "K 87%"}, {"frequency_cm-1": 147, "symmetry": "T2", "area_percent_of_strongest": 1, "kinetic_energy_and_motion": "K 85%"}, {"frequency_cm-1": 158, "symmetry": "E", "area_percent_of_strongest": "<1", "kinetic_energy_and_motion": "K 85%"}, {"frequency_cm-1": 180, "symmetry": "E", "area_percent_of_strongest": 2, "kinetic_energy_and_motion": "K 91%"}, {"frequency_cm-1": 184, "symmetry": "T2", "area_percent_of_strongest": 2, "kinetic_energy_and_motion": "K 93%"}, {"frequency_cm-1": 186, "symmetry": "A1", "area_percent_of_strongest": 8, "kinetic_energy_and_motion": "K 92%"}, {"frequency_cm-1": 213, "symmetry": "T2", "area_percent_of_strongest": 6, "kinetic_energy_and_motion": "O 80%, K 19%; turns BiO₃ groups"}, {"frequency_cm-1": 224, "symmetry": "E", "area_percent_of_strongest": "<1", "kinetic_energy_and_motion": "O 85%; turns BiO₃ groups"}, {"frequency_cm-1": 282, "symmetry": "T2", "area_percent_of_strongest": 9, "kinetic_energy_and_motion": "O 91%; bends BiO₃ groups"}, {"frequency_cm-1": 290, "symmetry": "A1", "area_percent_of_strongest": "<1", "kinetic_energy_and_motion": "O 92%; bends BiO₃ groups"}, {"frequency_cm-1": 306, "symmetry": "E", "area_percent_of_strongest": "<1", "kinetic_energy_and_motion": "O 92%; bends BiO₃ groups"}, {"frequency_cm-1": 315, "symmetry": "T2", "area_percent_of_strongest": 14, "kinetic_energy_and_motion": "O 95%; bends BiO₃ groups"}, {"frequency_cm-1": 494, "symmetry": "T2", "area_percent_of_strongest": "<1", "kinetic_energy_and_motion": "O 92%; stretches Bi–O antisymmetrically"}, {"frequency_cm-1": 510, "symmetry": "E", "area_percent_of_strongest": 97, "kinetic_energy_and_motion": "O 92%; stretches Bi–O antisymmetrically"}, {"frequency_cm-1": 564, "symmetry": "T2", "area_percent_of_strongest": 3, "kinetic_energy_and_motion": "O 95%; stretches Bi–O symmetrically"}, {"frequency_cm-1": 586, "symmetry": "A1", "area_percent_of_strongest": 100, "kinetic_energy_and_motion": "O 95%; stretches Bi–O symmetrically"}], "optical_modes_by_where_symmetry_allows_them": {"Raman": "5A1 + 7E", "Raman and infrared": "11T2", "neither Raman nor infrared": "2A2 + 9T1"}, "mean_electronic_permittivity": 2.99}, "ground_state": {"method": "r²SCAN", "program": "dft", "energy_above_hull_meV_per_atom": 0, "magnetic_order": "none"}, "notes_on_the_results": {"notes": ["The line at 510 cm⁻¹ is 97% as strong as the strongest, so a small error could make them change places.", "In the vibration at 586 cm⁻¹, with the largest move of an atom taken as 0.1 Å, the first-order changes of length include +0.11 Å for Bi–O (2.08 Å long) and −0.10 to −0.01 Å for K–O (2.68 to 2.83 Å long, and changing most at 2.83).", "A separate calculation of its harmonic spectrum, by frozen waves, found no imaginary mode at its own wavevectors.", "The remaining notes are on the crystal's structure and ground state.", "Learned potentials relaxed some other structures of this formula and put them higher, and DFT didn't calculate them, so one may still be lower.", "Without spin–orbit coupling, a wide gap in r²SCAN of an oxide of Bi is typically within about 10% of the measured edge of absorption."]}, "run_times": {"this_property": ["r²SCAN DFPT Γ-point phonons, permittivity and Born charges with their ground state (28 atoms, 3×3×3 k-mesh, further k-points of its own for the field's response): 72 s on 16 vCPUs (AMD EPYC).", "r²SCAN DFPT Raman tensors and χ⁽²⁾ with their ground state (28 atoms, 2×2×2 k-mesh, further k-points of its own for the field's response): 1.9 min on 16 vCPUs (Intel Xeon).", "Together these used 49 vCPU-minutes."]}}